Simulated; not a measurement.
{"step": "CH3CH2I* → CH2CH2I* + H*", "covered_by": "PhMe*, 2 in the cell, or 1.1 a nm²", "abbreviations": {"PhMe": "toluene, C7H8"}, "face": "Mo(110)", "about": "Part of a network of reactions for the thermal atomic layer deposition of Mo on itself. The slab was cut from the crystal at rev-vdW-DF2's lattice (a = 3.149 Å), and is 6.7 Å thick, with its lowest 50% of atoms held. In rev-vdW-DF2's tests of this slab with Cl, CO and an adatom, a finer k-mesh than the energies' moved an energy of adsorption by up to 0.03 eV (1.5%), a wider cell (where the site was the same) by 0.02 eV (0.8%), and more held layers by 0.02 eV (0.9%), where the percentages are of those energies' mean size. ", "method": "Plane-wave PAW DFT in our DFT code. rev-vdW-DF2 made the structures and vibrations, from starts that learned potentials proposed, and r²SCAN+rVV10, optB88-vdW and RPBE are single points on those structures. optB88-vdW is close kin to rev-vdW-DF2, so their agreement shows little. RPBE has no dispersion, so it binds large fragments too weakly, to the slab and to each other. A star marks what is adsorbed. Energies are electronic, with no zero-point energy unless they say so. PET-MAD ran with D3 dispersion. The slab is Mo100, with its lowest 50 atoms held, in a cell of 1.75 nm² by 25 Å, with a dipole correction. Its k-mesh is 2×2 shifted for structures and 3×3 for energies, which are extrapolated from a Gaussian smearing of 0.2 eV. Each energy had a search for lower electronic states. rev-vdW-DF2's also tested for a magnet, and the other methods have spin only where it found one. In a bond or a structure the slab's atoms are marked (s) and the layer's (l), and z is from the slab's highest atom under the layer alone. Atoms count as bonded within 1.22 times the sum of their covalent radii plus 0.1 Å, and hollows of different stacking aren't told apart. Wavenumbers are with the slab held still, so by the reduced mass the stretch of a bond to one of its atoms is too low, by up to about half where that atom is much the lighter. The layer is held still too, so the stretch of a heavy atom's bond to one of its light atoms can be several times too low. The layer's copies are spectators, and whatever the equation names is added to them. Every structure has that same count, which stay whole on the slab but are arranged anew, and its energy is taken against the layer alone, as its own search arranged it, which needn't be the lowest way. What is added can squeeze the spectators into the rest of a small cell, which can cost more than on a wide face at this coverage. Only a metal atom that is added, bare or in a complex, may bond to spectators, and not if one of its ligands is their like. Any other bond to one counts as another species, and so as another step. Whether such a layer would form, or last at a process's temperature, isn't tested here. Each reactant and product is at its lowest found, in a cell of its own with the whole layer.", "the_layer_alone_in_rev-vdW-DF2": {"copies_by_their_bonds": {"C to 1 Mo (×3); C to 2 Mo (×2); C to 3 Mo": 2}}, "search": "The learned potential PET-MAD began 18 scans and 40 guesses with the bonds half made, tried tops in 64 further arrangements of the spectators, and refined the lowest. DFT tried 4 of its lowest paths, and a lower one may exist. Moves between sites, of the spectators too, are taken to be faster than the step.", "known_errors": ["Against 15 barriers of small molecules on Ru, Rh, Ir and NiAl, derived from measurements (three are those of functionals that match molecular beams, one of them RPBE), the mean absolute error was 0.41 eV (46% of the mean size) in rev-vdW-DF2, 0.50 (55%) in r²SCAN+rVV10, 0.35 (39%) in optB88-vdW and 0.16 (18%) in RPBE. On average rev-vdW-DF2 put the 7 from the gas 0.56 eV (77%) too low, the 5 splittings on the surface 0.29 eV (31%) too low and the 3 recombinations 0.28 eV (22%) too high. In rev-vdW-DF2, 29 differences between them of over 0.2 eV (0.87 on average) were 58% off, and 86% had the right sign. So rev-vdW-DF2 missed our pass mark (0.2 eV and 25%, with differences under 50% off and 85% right in sign). RPBE met it. Trends between faces are barely tested. No measured case had a halogen, a precursor or a large ligand, or was on Mo or a silicide.", "That check is of clean faces. Among spectators only two values were checked, water's binding among O on Ru and CO's barrier to burning among O on Rh (with 0.44 of a layer, against the measured 0.5), and the mean absolute error was 0.18 eV (20% of the mean size) in rev-vdW-DF2, 0.33 (37%) in r²SCAN+rVV10, 0.18 (21%) in optB88-vdW and 0.27 (30%) in RPBE. These are too few for a pass.", "A lower arrangement may exist. A fragment that is no step's reactant has seldom had such a start.", "Of 161 random states and tops on covered faces, a search twice as long from another seed found one lower by over 0.1 eV for 29 (18%), by 1.12 eV at most, and only a higher one for 25. It found one for 1 of the 2 that had none.", "In 14 random cases with no spin in the narrower cells, VASP's r²SCAN+rVV10 gave the saddles' heights over their two ends within 0.008 eV of this program's on average (1.0% of their mean size), and 0.04 eV at worst."], "outcome": "On the lowest proposed path DFT couldn't converge this step's saddle, so the barrier is only an estimate, which may be too high or too low. The top is no stationary point: DFT relaxed it with its reacting coordinates held where PET-MAD's path was highest, and with springs on any other bond within the adsorbate that was about to part. Its distances from the slab were held too, as a first relaxation slid away from that point or was otherwise unsound. ", "reaction_energy_eV": {"covered": {"rev-vdW-DF2": 0.14, "r²SCAN+rVV10": 0.06, "optB88-vdW": 0.2, "RPBE": 0.41, "range": "0.35 eV, 173% of their mean size (0.14 eV without RPBE)", "signs": "agree"}}, "in_rev-vdW-DF2": {"apart": {"CH3CH2I*": "I to 2 Mo", "CH2CH2I*": "C to 3 Mo; H to 1 Mo (×2); C to 1 Mo", "H*": "H to 3 Mo"}, "at_the_top": {"bonds_to_the_slab_Å": {"H3–Mo(s)": [2.14], "I8–Mo(s)": [2.76, 2.79, 3.15]}, "own_bonds_Å": {"C1–H2": 1.1, "C1–H3": 1.13, "C1–H4": 1.11, "C1–C5": 1.48, "C5–H6": 1.09, "C5–H7": 1.09, "C5–I8": 2.5}, "bader_charge_e": -0.38, "bader_charges_e": {"C1": -0.05, "H2": 0.03, "H3": -0.05, "H4": -0.01, "C5": -0.13, "H6": 0.01, "H7": 0.02, "I8": -0.21}, "work_function_eV": {"the_layer_alone": 3.99, "with_it": 3.69}, "wavenumbers_cm-1": "85i 58 71 84 114 132 171 263 323 596 838 870 945 1049 1152 1255 1357 1413 1445 2518 2800 2958 3017 3097", "to_the_nearest_spectators_Å": ["H6–H(l) 2.23", "H2–H(l) 3.35"], "structure_Å": "C1 0.00 0.00 2.65; H2 -0.70 -0.64 3.21; H3 -0.69 0.45 1.88; H4 0.73 -0.66 2.14; C5 0.64 1.05 3.48; H6 1.73 1.04 3.56; H7 0.15 1.29 4.43; I8 0.44 3.19 2.22; Mo(s) 0.02 0.00 -0.09; Mo(s) -0.94 2.62 -0.10; Mo(s) 1.88 2.58 -0.09; Mo(s) 0.91 5.21 -0.16; H(l) 3.04 -0.03 2.10; H(l) -2.01 -3.63 2.43"}}, "notes": ["Some of the clean face's values are from a cell of another width.", "The clean face's top is no saddle.", "Past the top further bonds part, to give C2H4* + H* + I*, so the path doesn't end at the equation's products.", "Where a top lies below the reactants or the products, the barrier is only the rise to the higher of those."], "doubts": ["The barrier to getting through the layer from the gas has no estimate here, and may be what limits this step.", "Some of these results are doubtful; see the notes after them."], "notes_on_the_results": {"doubts": ["In rev-vdW-DF2 1 of 4 starts of CH2CH2I* didn't stay as they were. The lowest of those became C2H4* + I*, 2.34 eV below the given state, which may be short-lived."]}, "run_times": ["a search for a fragment's layers with the learned potential PET-MAD (175 atoms): 1,630 s on 16 vCPUs (AMD EPYC).", "anneals by molecular dynamics, and relaxations with a learned potential, and not DFT (130 atoms): 56 s on one shared H100.", "relaxations with a learned potential, and not DFT (130 atoms): 2 s on one shared H100.", "rev-vdW-DF2 relaxation of a slab in our DFT code, 4 runs (130 atoms): 280 to 447 s each on 16 vCPUs (AMD EPYC).", "rev-vdW-DF2 single point on a slab in our DFT code, with a search for lower electronic states, 3 runs (130 to 138 atoms): 67 to 794 s each on 16 vCPUs (AMD EPYC, Intel Xeon).", "a search for a fragment's poses with the learned potential PET-MAD (108 atoms): 541 s on 16 vCPUs (AMD EPYC).", "a search for a step's saddles with the learned potential PET-MAD, 2 runs (108 to 138 atoms): 1,198 to 2,133 s each on 16 vCPUs (AMD EPYC, Intel Xeon).", "a search for a fragment's poses among spectators with the learned potential PET-MAD (138 atoms): 365 s on 16 vCPUs (AMD EPYC).", "rev-vdW-DF2 search for a saddle and its ends in our DFT code, with the learned potential PET-MAD choosing the steps, 2 runs (138 atoms): 8,427 to 8,590 s each on 16 vCPUs (Intel Xeon).", "r²SCAN+rVV10 single point on a slab in our DFT code, with a search for lower electronic states, 2 runs (130 to 138 atoms): 333 to 367 s each on 16 vCPUs (AMD EPYC, Intel Xeon).", "optB88-vdW single point on a slab in our DFT code, with a search for lower electronic states, 2 runs (130 to 138 atoms): 108 to 185 s each on 16 vCPUs (AMD EPYC, Intel Xeon).", "RPBE single point on a slab in our DFT code, with a search for lower electronic states, 2 runs (130 to 138 atoms): 120 to 248 s each on 16 vCPUs (Intel Xeon).", "rev-vdW-DF2 relaxation of a held top in our DFT code, with the learned potential PET-MAD choosing the steps, 2 runs (138 atoms): 183 to 835 s each on 16 vCPUs (AMD EPYC, Intel Xeon).", "rev-vdW-DF2 force constants of an adsorbate by finite differences in our DFT code, 2 runs (138 atoms): 1,189 to 1,272 s each on 16 vCPUs (Intel Xeon)."]}